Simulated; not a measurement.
{"formula": "CuFe2(AsO4)2(OH)2", "space_group": "P-1", "property": "altermagnetism and spin splitting", "method": {"name": "r²SCAN+U (U = 3 eV on Cu and 2.5 eV on Fe)", "program": "dft", "known_error": "Its classing of a given order agreed with a second analysis for all 137 antiferromagnets in our tests, so it is as sure as the calculated order and structure."}, "notes": ["These values belong to the calculated collinear order, which may well not be the real one, and another order would have others.", "The remaining notes are on the crystal's structure and ground state.", "In our tests on ten oxides and oxychlorides of divalent Cu, the gap in r²SCAN with a U missed measured ones by 0.4 eV on average, and was from 1.0 too narrow to 0.4 too wide.", "r²SCAN+U can choose the wrong magnetic order, or give one to a crystal that really has none.", "Where Cu is beyond divalent, the gap and the moments can be false: r²SCAN with a U gave both to LaCuO₃, whose films are paramagnetic metals (Wang et al., arXiv:2504.07369, 2025)."], "caution": "The crystal's structure or ground state is in some doubt; see the notes after the results.", "structure": {"cell": {"a": 5.134, "b": 5.291, "c": 7.56, "alpha": 102.61, "beta": 104.19, "gamma": 102.41}, "sites": [["Cu", "1a", 0, 0, 0], ["Fe", "2i", 0.2261, 0.5926, 0.224], ["H", "2i", 0.267, 0.3398, 0.8747], ["As", "2i", 0.3182, 0.7925, 0.6908], ["O", "2i", 0.0315, 0.7607, 0.7713], ["O", "2i", 0.123, 0.3343, 0.9382], ["O", "2i", 0.2088, 0.7897, 0.4629], ["O", "2i", 0.4396, 0.5264, 0.7138], ["O", "2i", 0.4429, 0.9143, 0.1709]], "relaxed_in": "r²SCAN+U (U = 3 eV on Cu and 2.5 eV on Fe)", "starting_structure": "a measured one from the Crystallography Open Database"}, "values": {"is_altermagnet": false, "largest_spin_moment_within_a_sphere_μB": 3.96}, "ground_state": {"method": "r²SCAN+U", "program": "dft", "energy_above_hull_meV_per_atom": 0, "magnetic_order": "antiferromagnetic"}, "notes_on_the_results": {"notes": ["In the calculated order, spins are parallel out to 3.03 Å, and opposed in all of the Cu–Fe pairs at 3.25 Å and in all of the Fe–Fe pairs at 3.40 Å. The real crystal's pattern can be another.", "It isn't an altermagnet, since a translation takes one spin's atoms to the other's, which makes the two spins' bands the same at every k-point. None of the orders that were searched is one.", "The remaining notes are on the crystal's structure and ground state.", "Learned potentials relaxed some other structures of this formula and put them higher, and DFT didn't calculate them, so one may still be lower."]}}